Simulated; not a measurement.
{"property": "capture of carriers at a defect's level", "host": "bixbyite In₂O₃", "formula": "In2O3", "space_group": "Ia-3", "defect": "C on a site of O", "symbol": "C_O", "level": "(+3/+2)", "method": "Every value is calculated by DFT, and not measured, in a plane-wave PAW program. The cell has 160 sites, on r²SCAN's lattice. Each charge's start came from a search of many sites, shapes and spins in r²SCAN and HSE06, on an earlier build, or from further HSE06 relaxations that bettered it. HSE06 relaxed those starts. To find two states that a downhill path joins, one charge's structure is then given the other charge and relaxed. There is no spin–orbit coupling, dispersion term, vibrational entropy or narrowing of the gap by vibrations.", "no_result_in_HSE06": "When the lowest C_O(+2) was given a hole, a carrier stayed spread over the cell as it relaxed. When the lowest C_O(+3) was given an electron, a carrier stayed spread over the cell as it relaxed. No two localised states that a downhill path joins were obtained. So it has no curves, which doesn't show that the real defect lacks this level.", "run_times": ["HSE06 relaxation and search for lower electronic states in the DFT code, 4 runs (160 atoms): 27 to 39 s each on one H100."]}